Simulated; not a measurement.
{"formula": "C24H12B2N4S4", "space_group": "P-1", "property": "refractive index and optical absorption", "method": {"name": "r²SCAN+rVV10 by independent particles, moved to HSE06's gap, without excitons, local fields, phonons or spin–orbit coupling", "program": "dft", "known_error": "In our tests on three crystals of molecules or rare-gas atoms the refractive index was 6 to 9% too high, partly because their relaxed cells are denser than the measured ones."}, "notes": ["Local fields, which are strong in a molecule or a molecular ion, would lower the index most along its bonds, and can halve the birefringence.", "The onsets rest on HSE06's gap, which is too narrow in such crystals, and leave out excitons, which lower a real edge and so take back much of that error, or reverse it. In our two tests, that gap lay 0.3 and 0.4 eV above the measured edge of absorption.", "Coordinates of k are in the reciprocal axes of the conventional cell."], "caution": "The crystal's structure or ground state is in some doubt; see the notes after the results.", "values": {"refractive_index_at_long_wavelengths": 2.2, "electronic_permittivity": 5.09, "refractive_index_at_589_nm": 2.47, "refractive_index_at_589_nm_by_polarisation": {"at 55° from b": 1.59, "at 32° from c": 3.58, "at 16° from a": 2.18}, "birefringence_at_long_wavelengths": 1.179, "birefringence_at_589_nm": 1.988, "abbe_number": null, "onset_of_direct_absorption_at_1_per_μm_eV": 1.22, "onset_above_band_gap_eV": 0.01, "onset_of_direct_absorption_at_10_per_μm_eV": 1.6, "direct_absorption_at_589_nm_per_μm": 25, "efficiency_of_an_ideal_solar_cell_0.5_μm_thick_by_direct_absorption_percent": 27.2}, "structure": {"cell": {"a": 7.808, "b": 8.354, "c": 9.508, "alpha": 70.18, "beta": 72.29, "gamma": 87.41}, "sites": [["C", "2i", 0.021, 0.3597, 0.1622], ["C", "2i", 0.0531, 0.5481, 0.609], ["C", "2i", 0.1052, 0.5937, 0.7185], ["C", "2i", 0.109, 0.9106, 0.2242], ["C", "2i", 0.1322, 0.4505, 0.3865], ["C", "2i", 0.1316, 0.8353, 0.1111], ["C", "2i", 0.1832, 0.4977, 0.4913], ["C", "2i", 0.2519, 0.9202, 0.2811], ["C", "2i", 0.2858, 0.5926, 0.7198], ["C", "2i", 0.2966, 0.7714, 0.0529], ["C", "2i", 0.4173, 0.8548, 0.2231], ["C", "2i", 0.4402, 0.7816, 0.1073], ["H", "2i", -0.0179, 0.962, 0.2683], ["H", "2i", 0.0205, 0.8269, 0.0673], ["H", "2i", 0.2321, 0.4122, 0.2987], ["H", "2i", 0.3235, 0.4964, 0.4868], ["H", "2i", 0.3142, 0.7139, 0.9633], ["H", "2i", 0.4315, 0.2663, 0.9387], ["B", "2i", 0.4619, 0.9739, 0.4372], ["N", "2i", 0.1237, 0.3228, 0.0629], ["N", "2i", 0.4335, 0.5941, 0.7214], ["S", "2i", 0.2391, 0.0131, 0.4229], ["S", "2i", 0.4133, 0.1301, 0.6956]], "relaxed_in": "r²SCAN+rVV10", "starting_structure": "a measured one from the Crystallography Open Database"}, "ground_state": {"method": "r²SCAN+rVV10", "program": "dft", "energy_above_hull_meV_per_atom": 362, "magnetic_order": "none"}, "notes_on_the_results": {"notes": ["Every transition is moved up by 0.49 eV, which makes the least direct gap 1.22 eV, as in HSE06. That is also its band gap, to within 0.02 eV.", "The transition across r²SCAN+rVV10's least direct gap, at a point near k = (0.11, 0.36, 0.51), is weak: its Kane energy 2|p|²/m is 0.15 eV, as a mean over polarisations. The first transition at that point whose mean Kane energy is 1 eV or more lies 0.71 eV higher.", "Some polarisation reaches 1 per μm at 1.22 eV, and at 1.63 eV all of them do, a spread of 0.41 eV. The first polarisation lies at 37° from b and the last at 42° from a, 84° apart.", "Up to 8 eV, the mean ε₂, smoothed by 0.1 eV, has 5 peaks, of which the lowest in energy and the most prominent are 2.9 at 1.6 eV, 7.6 at 2.1 eV, 2.5 at 3.5 eV and 4.6 at 5.2 eV.", "Light of 589 nm lies above the direct gap, so the index there is the real part of a complex one, which we haven't tested and which can change fast with the wavelength. The mean index doesn't rise from 656 nm to 486, where it is 2.60 and 1.22, so it has no Abbe number.", "The mean indices, the absorption, its onsets and the efficiency are from n and k averaged over the three principal polarisations, whose permittivities are the eigenvalues of the complex tensor. The electronic permittivity is the mean of those eigenvalues in the static limit, and so needn't be the mean index squared. At 589 nm the three polarisations have indices of 1.42, 2.08 and 3.90, and coefficients 4πk/λ of 1.2, 0.36 and 74 per μm. The principal polarisations aren't all linear here, so their indices differ from those of linear ones, which give the birefringence. The onsets that are given for single polarisations are for linear ones, which needn't be these. Where the polarisations differ much, a real film or powder can be far from their mean, depending on its grains' size and orientation.", "Sunlight (AM1.5G) offers 39.6 mA/cm² above the band gap of 1.21 eV, of which a film 500 nm thick on a mirror, with no reflection at its front, absorbs 32.5. With only the radiative loss of a perfect absorber with that gap, a film's efficiency would be 27.2%.", "At photon energies where a polarisation has a negative ε₁ and an ε₂ under 0.05, it reflects light and hardly absorbs it, so its k counts as zero in the absorption, the onsets and the efficiency. That holds for a uniform film, and for these smeared lines, which have no far tails. Lines with tails could absorb much of that light, and so could a film of very fine grains, unless all three ε₁ are negative. Counting that k would raise the efficiency from 27.2 to 30.1%.", "The remaining notes are on the crystal's structure and ground state.", "In our tests on crystals of molecules, so narrow a gap in r²SCAN+rVV10 was typically 25 to 40% narrower than HSE06's, which may itself be too narrow."]}, "run_times": {"this_property": ["HSE06 single point with band energies (46 atoms, 3×3×3 k-mesh, bands at 9 k-points): 28 s on 32 vCPUs (AMD EPYC).", "r²SCAN+rVV10 single point with independent-particle optics (46 atoms, 72 k-points, 204 bands, k·p interpolation between the k-points): 61 s on 16 vCPUs (AMD EPYC).", "r²SCAN+rVV10 single point with independent-particle optics (46 atoms, 72 k-points, 1 k-point for the optics, 57 empty bands): 43 s on 16 vCPUs (AMD EPYC).", "Together these used 43 vCPU-minutes."]}}